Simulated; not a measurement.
{"formula": "K2HgSnTe2Se2", "space_group": "Fmm2", "property": "refractive index and optical absorption", "method": {"name": "r²SCAN+rVV10 by independent particles, moved to HSE06's gap, without excitons, local fields, phonons or spin–orbit coupling", "program": "dft", "known_error": "In our tests on 54 crystals with direct gaps over 1.2 eV, it missed the refractive index measured below the gap by 3% on average, while Abbe numbers were about a quarter too high, and absorption near the edge was often only half the measured."}, "notes": ["If p, d or f levels of Hg and Te form a band edge, spin–orbit coupling mixes them, which can brighten a weak or forbidden transition, though not one that parity forbids, and can shrink the spread between polarisations.", "The onsets share the error of HSE06's gap. In our tests on 150 semiconductors to which it gave 1 to 4 eV, HSE06 missed the measured gap by 0.3 eV on average, and was up to about 1 eV too narrow in ionic ones.", "Coordinates of k are in the reciprocal axes of the conventional cell.", "The remaining notes are on the crystal's structure and ground state.", "Without spin–orbit coupling, a narrow gap in r²SCAN+rVV10 of a compound of Sb, Te, Hg or Tl can be too wide as well as too narrow."], "caution": "Some of these results are doubtful; see the notes after them.", "values": {"refractive_index_at_long_wavelengths": 2.68, "electronic_permittivity": 7.17, "refractive_index_at_589_nm": 3.11, "refractive_index_at_589_nm_by_polarisation": {"along a": 3.17, "along b": 2.69, "along c": 3.49}, "birefringence_at_long_wavelengths": 0.486, "birefringence_at_589_nm": 0.798, "abbe_number": null, "onset_of_direct_absorption_at_1_per_μm_eV": 1.89, "onset_above_band_gap_eV": 0.24, "onset_of_direct_absorption_at_10_per_μm_eV": 2.51, "direct_absorption_at_589_nm_per_μm": 6.1, "efficiency_of_an_ideal_solar_cell_0.5_μm_thick_by_direct_absorption_percent": 23.6}, "structure": {"cell": {"a": 11.694, "b": 11.849, "c": 7.205}, "sites": [["K", "8b", 0.25, 0.25, 0], ["Hg", "4a", 0, 0, 0.0083], ["Sn", "4a", 0, 0, 0.4905], ["Te", "8d", 0.1806, 0, 0.7409], ["Se", "8c", 0, 0.1694, 0.2712]], "relaxed_in": "r²SCAN+rVV10", "starting_structure": "a calculated one from the Open Quantum Materials Database"}, "ground_state": {"method": "r²SCAN+rVV10", "program": "dft", "energy_above_hull_meV_per_atom": 14, "magnetic_order": "none"}, "notes_on_the_results": {"notes": ["Every transition is moved up by 0.46 eV, which makes the least direct gap 1.69 eV, as in HSE06. The band gap in HSE06 is 1.64 eV, and without phonons nothing is absorbed between the two.", "The transition across r²SCAN+rVV10's least direct gap, at the zone-boundary point k = (1, 1, 0), is weak: its Kane energy 2|p|²/m is 0.42 eV, as a mean over polarisations (1.3 along a, 0.00 along b and 0.00 along c). The first transition at that point whose mean Kane energy is 1 eV or more lies 1.68 eV higher.", "Some polarisation reaches 1 per μm at 1.73 eV, and at 2.33 eV all of them do, a spread of 0.60 eV. By axis, it is first reached at 1.73 eV along a, 2.33 eV along b and 2.13 eV along c.", "Up to 9 eV, the mean ε₂, smoothed by 0.1 eV, has peaks of 10 at 3.3 eV, 7.3 at 5.2 eV and 7.6 at 6.5 eV.", "Light of 589 nm lies above the direct gap, so the index there is the real part of a complex one, which we haven't tested and which can change fast with the wavelength. The mean index rises by 0.3671 from 656 to 486 nm, for an Abbe number of 5.7, which doesn't count, since the crystal absorbs at or near those wavelengths.", "Sunlight (AM1.5G) offers 24.3 mA/cm² above the band gap of 1.64 eV, of which a film 500 nm thick on a mirror, with no reflection at its front, absorbs 19.2 by direct transitions. With only the radiative loss of a perfect absorber with that gap, a film's efficiency would be 23.6%."]}, "run_times": {"this_property": ["HSE06 single point with band energies (8 atoms, 4×4×4 k-mesh, bands at 4 k-points): 31 s on 16 vCPUs (Intel Xeon).", "r²SCAN+rVV10 single point with independent-particle optics (8 atoms, 4×4×4 k-mesh, 102 bands, k·p interpolation between the k-points): 55 s on 4 vCPUs (Intel Xeon).", "r²SCAN+rVV10 single point with independent-particle optics (8 atoms, 4×4×4 k-mesh, 1 k-point for the optics, 14 empty bands): 36 s on 4 vCPUs (Intel Xeon).", "Together these used 14 vCPU-minutes."]}}